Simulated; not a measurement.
{"formula": "Ba2CaB6O12", "space_group": "R-3c", "property": "Seebeck coefficient against doping and temperature", "of": {"carriers": "holes"}, "method": {"name": "Boltzmann equation at a constant relaxation time, on HSE06's bands with spin–orbit coupling, as our own script fitted them to its levels and r²SCAN's", "program": "The DFT code and BoltzTraP2 26.3.1", "known_error": "In our only tests with gaps over 1 eV in r²SCAN, on three oxides and TiCoSb, whose gaps reach 2.2 eV, it fell short of all 14 measured coefficients, typically by a third. Our checks add no k-points between the lines that a note describes, so a value can occasionally be off by several times what they show, above all where many bands cross near an edge, as in a supercell."}, "notes": ["Each mass is that of one parabolic band with as many holes and the same conductivity or Seebeck coefficient.", "While one sign of carrier conducts, the coefficient depends on how the relaxation time changes with energy, and not on its length. The second set of values has scattering in proportion to the density of states, which in doped crystals missed measurements by more, nearly always falling short, and sometimes had the wrong sign.", "The highest power factor is sought among the dopings of 10¹⁷ to 10²¹ per cm³ that give the coefficient the carriers' own sign, and leave the Fermi level within 0.5 eV of the gap.", "Doping only moves the Fermi level in the static crystal's bands, which is crude at 10²¹ per cm³. Phonon drag and polarons are left out, and whether the crystal can be so doped or so heated isn't calculated.", "The remaining notes are on the crystal's structure and ground state.", "The gap in r²SCAN is typically 20 to 30% too narrow, by our tests."], "caution": "Some of these results are doubtful; see the notes after them.", "structure": {"cell": {"a": 7.153, "c": 35.59}, "sites": [["Ba", "12c", 0, 0, 0.1462], ["Ca", "6a", 0, 0, 0.25], ["B", "36f", 0.0457, 0.2184, 0.4582], ["O", "36f", 0.0024, 0.2507, 0.7937], ["O", "36f", 0.0437, 0.2107, 0.5428]], "relaxed_in": "r²SCAN", "starting_structure": "a calculated one from the Materials Cloud three-dimensional crystals database, as copied in the data set Massive Atomic Diversity"}, "values": {"net_doping_per_cm3": [1e+18, 1e+19, 1e+20, 1e+21], "seebeck_coefficient_microvolt_per_K": {"300 K": [720, 521, 322, 121], "600 K": [760, 561, 362, 160], "900 K": [784, 585, 386, 185]}, "seebeck_coefficient_with_scattering_by_density_of_states_microvolt_per_K": {"300 K": [711, 513, 314, 110], "600 K": [750, 552, 353, 150], "900 K": [774, 576, 377, 175]}, "seebeck_coefficient_by_axis_microvolt_per_K": {"a": {"300 K": [719, 521, 322, 120], "600 K": [758, 560, 361, 158], "900 K": [781, 583, 384, 182]}, "c": {"300 K": [null, null, null, null], "600 K": [null, null, null, null], "900 K": [890, 692, 493, 293]}}, "conductivity_over_relaxation_time_1e18_per_ohm_m_s": {"300 K": [0.0097, 0.097, 0.97, 9.0], "600 K": [0.0075, 0.075, 0.74, 6.7], "900 K": [0.0057, 0.057, 0.56, 5.1]}, "conductivity_over_relaxation_time_by_axis_1e18_per_ohm_m_s": {"a": {"300 K": [0.014, 0.14, 1.4, 13], "600 K": [0.011, 0.11, 1.1, 9.9], "900 K": [0.0083, 0.083, 0.82, 7.4]}, "c": {"300 K": [null, null, null, null], "600 K": [null, null, null, null], "900 K": [0.00036, 0.0036, 0.037, 0.39]}}, "fermi_level_below_the_valence_band_top_eV": {"300 K": [-0.17, -0.11, -0.05, 0.03], "600 K": [-0.38, -0.26, -0.14, 0.0], "900 K": [-0.6, -0.42, -0.24, -0.05]}, "conductivity_mass_in_electron_masses": {"300 K": [2.9, 2.9, 2.9, 3.1], "600 K": [3.8, 3.8, 3.8, 4.2], "900 K": [5.0, 5.0, 5.0, 5.5]}, "seebeck_mass_in_electron_masses": {"300 K": [5.8, 5.8, 5.6, 4.6], "600 K": [3.9, 3.9, 3.9, 3.4], "900 K": [3.2, 3.2, 3.1, 2.8]}, "highest_power_factor_over_relaxation_time_1e10_W_per_m_K2_s": {"300 K": 16, "600 K": 18, "900 K": 18}, "doping_at_that_power_factor_per_cm3": {"300 K": 5e+20, "600 K": 7e+20, "900 K": 9e+20}, "seebeck_coefficient_at_that_power_factor_microvolt_per_K": {"300 K": 185, "600 K": 194, "900 K": 196}, "gap_of_these_bands_eV": 6.76}, "ground_state": {"method": "r²SCAN", "program": "dft", "energy_above_hull_meV_per_atom": 0, "magnetic_order": "none"}, "notes_on_the_results": {"notes": ["The bands are r²SCAN's, corrected by a fit to HSE06's own levels at 34 k-points. Near the edges the fit misses a point that is left out of it by about 5 meV, on average.", "The bands have a gap of 6.76 eV, against a gap of 5.64 eV in r²SCAN with spin–orbit coupling.", "Within 0.3 eV of their top, the valence bands have maxima at a point near k = (0.33, 0.33, 0.25) (2 valleys, shared by 2 bands), at Γ (one valley, 0.14 eV lower) and at the zone-boundary point k = (0.5, 0, 0.5) (3 valleys, 0.25 eV lower). Here k is in the reciprocal axes of the conventional cell. Valleys with a barrier of under 15 meV between them count as one. Where two bands cross, the interpolation can make the crossing look like a valley.", "The sums count the calculated bands' states within 1.2 eV of the band edges, with BoltzTraP2's limit on the Fermi function's argument (fd._FD_XMAX) set to 60. For the second set, our script finds the mean squared velocity at each energy in bins of 0.005 meV, on up to eight randomly shifted k-meshes.", "BoltzTraP2 interpolated the bands from 220 k-points that symmetry leaves distinct, and misses further points near the edges by about 1 meV. The crystal's lattice planes lie up to 11.9 Å apart, so each k-point near a band edge was put on a line of 12 across the zone, at right angles to those planes. As a check, the sums were repeated with lines of half as many, and with a Fourier series that is smoother from one line to the next, each time with other random shifts. That changes the given tables of Seebeck coefficients and conductivities by 5% or less, with a coefficient's size taken as at least 86 μV/K and at most 500. Any that it changes by over 5%, or doesn't give, is null, as is an axis's coefficient wherever its conductivity is. So is any mass or power factor that rests on one, or itself changes by over 10%, or whose best doping isn't settled. The values along an axis are null wherever it conducts under 2% as well as the best, since the fit's errors of a few meV can exceed the bands' own dispersion along it.", "The values without an axis are for grains of all orientations side by side. It can conduct under 5% as well along c as it does at best, so the coefficient there is of little use."]}, "run_times": {"this_property": ["r²SCAN+SOC single point with band energies, 5 runs (42 atoms, 25 k-points): from 10 s (bands at 4 k-points) to 2.6 min (bands at 49 k-points) on 16 vCPUs, summing to 5.3 min.", "Gaussian-process model of a hybrid's correction to the bands, 3 runs: 1 to 2 s each on 4 vCPUs (AMD EPYC), summing to 4 s.", "HSE06+SOC single point with band energies, 5 runs (42 atoms, 16 k-points, bands at 6 k-points, light settings): 3.5 to 8.0 min each on 16 vCPUs, summing to 31 min.", "r²SCAN+SOC single point with band energies, 2 runs (42 atoms, 25 k-points, bands at 65 k-points): 2.9 to 4.0 min each on 16 vCPUs (Intel Xeon).", "BoltzTraP2, band interpolation and Boltzmann transport, 3 runs (42 atoms, 23 bands): from 23 s to 25 s (both of those: 220 irreducible k-points) on 4 vCPUs (AMD EPYC), summing to 73 s.", "BoltzTraP2, band interpolation and search for valleys (42 atoms, 23 bands, 96 irreducible k-points): 2 s on 4 vCPUs (AMD EPYC).", "Together these used 12 vCPU-hours."]}}